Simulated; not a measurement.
{"step": "Ru(EtCp)(dmpd)* → Ru(EtCp)* + dmpd*", "covered_by": "dmpd*, 1 in the cell, or 0.6 a nm²", "abbreviations": {"dmpd": "2,4-dimethylpentadienyl, C7H11", "EtCp": "ethylcyclopentadienyl, C7H9"}, "face": "Ru(0001)", "about": "Part of a network of reactions for the thermal atomic layer deposition of Ru on itself. The slab was cut from the crystal at rev-vdW-DF2's lattice (a = 2.711, c = 4.276 Å), and is 6.4 Å thick, with its lowest 50% of atoms held. In rev-vdW-DF2's tests of this slab with Cl, CO and an adatom, a finer k-mesh than the energies' moved an energy of adsorption by up to 0.01 eV (0.5%), a wider cell (where the site was the same) by 0.01 eV (0.6%), and more held layers by 0.07 eV (3.3%), where the percentages are of those energies' mean size.", "method": "Plane-wave PAW DFT in our DFT code. rev-vdW-DF2 made the structures and vibrations, from starts that learned potentials proposed, and r²SCAN+rVV10, optB88-vdW and RPBE are single points on those structures. optB88-vdW is close kin to rev-vdW-DF2, so their agreement shows little. RPBE has no dispersion, so it binds large fragments too weakly, to the slab and to each other. A star marks what is adsorbed. Energies are electronic, with no zero-point energy unless they say so. PET-MAD ran with D3 dispersion. The slab is Ru100, with its lowest 50 atoms held, in a cell of 1.59 nm² by 27.5 Å, with a dipole correction. Its k-mesh is 2×2 shifted for structures and 3×3 shifted for energies, which are extrapolated from a Gaussian smearing of 0.2 eV. Each energy had a search for lower electronic states. rev-vdW-DF2's also tested for a magnet, and the other methods have spin only where it found one. In a bond or a structure the slab's atoms are marked (s) and the layer's (l), and z is from the slab's highest atom under the layer alone. Atoms count as bonded within 1.22 times the sum of their covalent radii plus 0.1 Å, and hollows of different stacking aren't told apart. Wavenumbers are with the slab held still, so by the reduced mass the stretch of a bond to one of its atoms is too low, by up to about half where that atom is much the lighter. The layer is held still too, so the stretch of a heavy atom's bond to one of its light atoms can be several times too low. The layer's copies are spectators, and whatever the equation names is added to them. Every structure has that same count, which stay whole on the slab but are arranged anew, and its energy is taken against the layer alone, as its own search arranged it, which needn't be the lowest way. What is added can squeeze the spectators into the rest of a small cell, which can cost more than on a wide face at this coverage. Only a metal atom that is added, bare or in a complex, may bond to spectators, and not if one of its ligands is their like. Any other bond to one counts as another species, and so as another step. Whether such a layer would form, or last at a process's temperature, isn't tested here. Each reactant and product is at its lowest found, in a cell of its own with the whole layer. But Ru(EtCp)(dmpd)* was sought by landing the free molecule, so a lower form may lie behind a barrier. A path may pass through such a form, and the values still count from the given one.", "the_layer_alone_in_rev-vdW-DF2": {"copies_by_their_bonds": {"C to 1 Ru (×3); C to 3 Ru (×2); H to 1 Ru": 1}}, "search": "The learned potential PET-MAD began 64 scans, tried tops in 80 further arrangements of the spectators, and refined the lowest. DFT tried 4 of its lowest paths, and a lower one may exist. Moves between sites, of the spectators too, are taken to be faster than the step.", "known_errors": ["Against 15 barriers of small molecules on Ru, Rh, Ir and NiAl, derived from measurements (three are those of functionals that match molecular beams, one of them RPBE), the mean absolute error was 0.41 eV (46% of the mean size) in rev-vdW-DF2, 0.50 (55%) in r²SCAN+rVV10, 0.35 (39%) in optB88-vdW and 0.16 (18%) in RPBE. On average rev-vdW-DF2 put the 7 from the gas 0.56 eV (77%) too low, the 5 splittings on the surface 0.29 eV (31%) too low and the 3 recombinations 0.28 eV (22%) too high. In rev-vdW-DF2, 29 differences between them of over 0.2 eV (0.87 on average) were 58% off, and 86% had the right sign. So rev-vdW-DF2 missed our pass mark (0.2 eV and 25%, with differences under 50% off and 85% right in sign). RPBE met it. Trends between faces are barely tested. No measured case had a halogen, a precursor or a large ligand, or was on Mo or a silicide.", "In all 26 whole reactions that were checked against tabulated enthalpies (of metal halides, carbonyls and RuO₄), all four methods put the way from the gaseous precursor to the film too far uphill, by a mean 1.6 to 1.9 eV a molecule (47% to 57% of the mean size). Their spread doesn't show this error, and how it's shared among the steps is unknown.", "That check is of clean faces. Among spectators only two values were checked, water's binding among O on Ru and CO's barrier to burning among O on Rh (with 0.44 of a layer, against the measured 0.5), and the mean absolute error was 0.18 eV (20% of the mean size) in rev-vdW-DF2, 0.33 (37%) in r²SCAN+rVV10, 0.18 (21%) in optB88-vdW and 0.27 (30%) in RPBE. These are too few for a pass.", "A lower arrangement may exist. A fragment that is no step's reactant has seldom had such a start.", "Of 161 random states and tops on covered faces, a search twice as long from another seed found one lower by over 0.1 eV for 29 (18%), by 1.12 eV at most, and only a higher one for 25. It found one for 1 of the 2 that had none.", "In 14 random cases with no spin in the narrower cells, VASP's r²SCAN+rVV10 gave the saddles' heights over their two ends within 0.008 eV of this program's on average (1.0% of their mean size), and 0.04 eV at worst."], "outcome": "On the lowest proposed path DFT couldn't converge this step's saddle, so the barrier is only an estimate, which may be too high or too low. The top is no stationary point: DFT relaxed it with its reacting coordinates held where PET-MAD's path was highest, and with springs on any other bond within the adsorbate that was about to part. Its distances from the slab were held too, as a first relaxation slid away from that point or was otherwise unsound. ", "in_rev-vdW-DF2": {"apart": {"Ru(EtCp)(dmpd)*": "no bond to the slab"}, "at_the_top": {"bonds_to_the_slab_Å": {"C2–Ru(s)": [2.14], "C10–Ru(s)": [2.23], "C12–Ru(s)": [2.27], "C13–Ru(s)": [2.15]}, "own_bonds_Å": {"Ru1–C2": 2.26, "Ru1–H3": 1.82, "C2–H3": 1.25, "Ru1–C5": 2.21, "C2–C5": 1.47, "C5–C6": 1.51, "C5–C10": 1.5, "C10–C12": 1.43, "C12–C13": 1.48, "Ru1–H14": 1.9, "C12–C16": 1.51, "C20–C24": 1.53, "Ru1–C27": 2.19, "C24–C27": 1.5, "Ru1–C28": 2.21, "C27–C28": 1.44, "Ru1–C30": 2.25, "C28–C30": 1.42, "Ru1–C32": 2.16, "C30–C32": 1.44, "Ru1–C34": 2.15, "C27–C34": 1.44, "C32–C34": 1.44}, "bader_charge_e": -0.47, "bader_charges_e": {"Ru1": 0.54, "C2": -0.33, "C5": -0.09, "C6": 0.02, "C10": -0.11, "C12": -0.08, "C13": -0.21, "C16": 0.01, "C20": 0.03, "C24": 0.08, "C27": -0.08, "C28": -0.11, "C30": -0.09, "C32": -0.1, "C34": -0.1}, "work_function_eV": {"the_layer_alone": 4.45, "with_it": 3.76}, "to_the_nearest_spectators_Å": ["Ru1–H(l) 3.21"]}}, "notes": ["Ru(EtCp)(dmpd)* is bound differently on the clean face (C to 1 Ru (×2)), so the two faces' values are of unlike states.", "The clean face's top is no saddle.", "Past the top further bonds part, to give RuH(EtCp)* + CH3C(CH)CHC(CH2)CH3*, so the path doesn't end at the equation's products.", "The two faces' tops are bound in unlike ways, so their difference includes a change of path.", "In RPBE the reactant lies above the free molecule at this structure, so barriers and rates from that state mean little there."], "doubts": ["The barrier to getting through the layer from the gas has no estimate here, and may be what limits this step."], "run_times": ["a search for a fragment's layers with the learned potential PET-MAD (244 atoms): 5,777 s on 16 vCPUs (AMD EPYC).", "anneals by molecular dynamics, and relaxations with a learned potential, and not DFT (118 atoms): 135 s on one shared H100.", "relaxations with a learned potential, and not DFT (118 atoms): 2 s on one shared H100.", "rev-vdW-DF2 relaxation of a slab in our DFT code, 5 runs (118 atoms): 189 to 441 s each on 16 vCPUs (AMD EPYC).", "rev-vdW-DF2 single point on a slab in our DFT code, with a search for lower electronic states, 3 runs (118 to 153 atoms): 143 to 1,454 s each on 16 vCPUs (AMD EPYC, Intel Xeon).", "a search for a fragment's poses with the learned potential PET-MAD (135 atoms): 786 s on 16 vCPUs (AMD EPYC).", "a search for a step's saddles with the learned potential PET-MAD, 2 runs (135 to 153 atoms): 6,325 to 9,729 s each on 16 vCPUs (AMD EPYC).", "a search for a fragment's poses among spectators with the learned potential PET-MAD (153 atoms): 825 s on 16 vCPUs (Intel Xeon).", "rev-vdW-DF2 search for a saddle and its ends in our DFT code, with the learned potential PET-MAD choosing the steps, 2 runs (153 atoms): 11,423 to 11,683 s each on 16 vCPUs (Intel Xeon).", "r²SCAN+rVV10 single point on a slab in our DFT code, with a search for lower electronic states, 2 runs (118 to 153 atoms): 370 to 574 s each on 16 vCPUs (AMD EPYC).", "optB88-vdW single point on a slab in our DFT code, with a search for lower electronic states, 2 runs (118 to 153 atoms): 124 to 327 s each on 16 vCPUs (AMD EPYC, Intel Xeon).", "RPBE single point on a slab in our DFT code, with a search for lower electronic states, 2 runs (118 to 153 atoms): 78 to 116 s each on 16 vCPUs (AMD EPYC).", "rev-vdW-DF2 relaxation of a held top in our DFT code, with the learned potential PET-MAD choosing the steps, 2 runs (153 atoms): 378 to 549 s each on 16 vCPUs (Intel Xeon).", "rev-vdW-DF2 force constants of an adsorbate by finite differences in our DFT code, 6 runs (153 atoms): 1,770 to 3,416 s each on 16 vCPUs (AMD EPYC, Intel Xeon)."]}